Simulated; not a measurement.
{"formula": "Ba5Sr3Ir2", "space_group": "Ibam", "property": "electric field gradients and quadrupole couplings", "method": {"name": "r²SCAN", "program": "our DFT code", "known_error": "In our tests on 74 crystals, none a known magnet or with a U, 83 quadrupole couplings lay typically 10% from the measured ones, but small ones can be far off, and in four salts with nearly degenerate d orbitals Fe's Mössbauer splittings were mostly 1.6 to 3 times too large."}, "notes": ["The gradients are for atoms at rest. Vzz is the tensor's principal value of largest size. A coupling is the size of eQVzz/h, for the isotope's tabulated quadrupole moment Q (Stone, IAEA, INDC(NDS)-0833, 2021). A site's number counts its element's sites in the structure's order. The gradients are calculated with harder PAW data than usual, which can change the gradients at elements other than Ir by about a tenth.", "Spin–orbit coupling is left out, which can move the gradients at and beside Ir. In our tests it moved some heavy elements' by next to nothing, and Bi's in Bi₂Se₃ by over half.", "The gradient at Ir is less sure than the known error says. In our repeats of gradients over 0.3 × 10²¹ V/m² that passed our other checks, our DFT code's and VASP's sizes differed by over a quarter at 17 of 48 sites of Ni and 12 of 44 of Ir, against 4% of all others.", "The remaining notes are on the crystal's structure and ground state.", "r²SCAN can give a metal moments that are too large, or that the real one lacks, and can choose the wrong order."], "caution": "Some of these results are doubtful; see the notes after them.", "values": {"sites": {"Ba1": {"Vzz_1e21_V_per_m2": -3.7, "asymmetry": 0.82, "isotope": "137Ba", "quadrupole_coupling_size_MHz": 21.1, "highest_NQR_line_MHz": 11.7}, "Ba2": {"Vzz_1e21_V_per_m2": -2.8, "asymmetry": 0.53, "isotope": "137Ba", "quadrupole_coupling_size_MHz": 16.0, "highest_NQR_line_MHz": 8.36}, "Ba3": {"Vzz_1e21_V_per_m2": 2.49, "asymmetry": 0.23, "isotope": "137Ba", "quadrupole_coupling_size_MHz": 14.2, "highest_NQR_line_MHz": 7.16}, "Sr1": {"Vzz_1e21_V_per_m2": 8.38, "asymmetry": 0.0, "isotope": "87Sr", "quadrupole_coupling_size_MHz": 61.8, "highest_NQR_line_MHz": 10.3}, "Sr2": {"Vzz_1e21_V_per_m2": -5.18, "asymmetry": 0.03, "isotope": "87Sr", "quadrupole_coupling_size_MHz": 38.2, "highest_NQR_line_MHz": 6.37}}}, "structure": {"cell": {"a": 12.459, "b": 17.823, "c": 8.956}, "sites": [["Ba", "4a", 0, 0, 0.25], ["Ba", "8g", 0, 0.2632, 0.25], ["Ba", "8j", 0.2318, 0.3781, 0], ["Sr", "4b", 0.5, 0, 0.25], ["Sr", "8j", 0.2331, 0.6208, 0], ["Ir", "8j", -0.0048, 0.6258, 0]], "relaxed_in": "r²SCAN", "starting_structure": "a calculated one from the Alexandria database"}, "ground_state": {"method": "r²SCAN", "program": "our DFT code", "energy_above_hull_meV_per_atom": 71, "magnetic_order": "ferromagnetic", "kind_of_order_is_decided_in_this_method": false}, "notes_on_the_results": {"notes": ["The run for the nuclei lost most of the crystal's weak moments, so its values aren't those of the magnetic state.", "At Ba1, Ba2, Ba3, Sr1 and Sr2, a coarser mesh of k-points may change the gradient by up to a quarter, or by 0.04 × 10²¹ V/m² where it is small.", "Where the asymmetry is near 1, Vzz's sign and axis say little.", "The remaining notes are on the crystal's structure and ground state.", "The magnetic order is undecided, since a rougher run with opposed spins, which are slight within the atomic spheres, ended near or below parallel spins and wasn't followed up.", "In its magnetic order, a distortion shifts atoms by up to 0.02 Å, which is averaged out in the structure that is given."]}, "run_times": {"this_property": ["Our DFT code, r²SCAN single point with electric field gradients, 2 runs (40 atoms, spin-polarised, 800 eV cutoff): 45 min (36 k-points) and 88 min (48 k-points) on 32 vCPUs (Intel Xeon).", "Our DFT code, r²SCAN single point, 2 runs (40 atoms, 48 k-points, spin-polarised): 24 to 31 min each on 16 vCPUs (Intel Xeon).", "Together these used 85 vCPU-hours."]}}